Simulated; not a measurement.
{"formula": "BaAu2Sn", "space_group": "R-3m", "property": "plasma frequency and Fermi velocity", "method": {"name": "r²SCAN", "program": "The DFT code and BoltzTraP2 26.3.1", "known_error": "In our tests on 28 metals, its plasma frequencies missed the measured ones by 13% in the median and were mostly too high, most of all in the magnets Fe and FeSn, at 1.7 and 2.6 times the measured."}, "notes": ["BoltzTraP2 interpolated the bands from 196 irreducible k-points. The sums over the Fermi surface are at 300 K, without spin–orbit coupling. The plasma frequency is Drude's, unscreened. All electrons are taken to have one mean free path λ, which isn't calculated. Correlations that make electrons heavier are left out."], "structure": {"cell": {"a": 4.765, "c": 17.041}, "sites": [["Ba", "3a", 0, 0, 0], ["Au", "6c", 0, 0, 0.2087], ["Sn", "3b", 0, 0, 0.5]], "relaxed_in": "r²SCAN", "starting_structure": "a calculated one from the Alexandria database"}, "values": {"plasma_frequency_eV": 5.15, "rms_fermi_velocity_1e5_m_per_s": 9.05, "resistivity_times_mean_free_path_1e-16_ohm_m2": 17.6, "lowest_plasma_frequency_eV": 1.68, "highest_plasma_frequency_eV": 6.19, "resistivity_times_mean_free_path_along_best_axis_1e-16_ohm_m2": 12.3, "resistivity_times_mean_free_path_along_worst_axis_1e-16_ohm_m2": 131}, "ground_state": {"method": "r²SCAN", "program": "dft", "energy_above_hull_meV_per_atom": 94, "magnetic_order": "none"}, "notes_on_the_results": {"notes": ["The plasma frequency is 6.19 eV in the ab plane and 1.68 along c, with a root mean square of 5.15. On their own k-mesh, these sums have 0.35 states per eV and atom at the Fermi level.", "The resistivity times λ is 12.3 × 10⁻¹⁶ Ω m² in the ab plane and 131 along c, with a harmonic mean of 17.6."]}, "run_times": {"this_property": ["r²SCAN single point with band energies, 3 runs (4 atoms, 448 k-points): from 14 s (bands at 80 k-points) to 24 s (bands at 320 k-points) on 4 vCPUs (AMD EPYC), summing to 56 s.", "BoltzTraP2, band interpolation and Boltzmann transport, 2 runs (4 atoms, 3 bands): 8 s (196 irreducible k-points) and 9 s (80 irreducible k-points) on 4 vCPUs (Intel Xeon).", "Together these used 4.9 vCPU-minutes."]}}